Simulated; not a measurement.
{"material": "amorphous Sb₁₈Te₈₂", "family": "selector and phase-change alloys", "design": {"base": "Te", "second": "Sb", "second_percent": 18, "third": null, "third_percent": 0, "fourth": null, "fourth_percent": 0}, "nominal_atomic_percent": {"Sb": 18.0, "Te": 82.0}, "method": "One cell of this glass. A learned potential (a NEP) made a melt of about 100 atoms at 1400 K. The DFT code then cooled it on r²SCAN+rVV10's own forces, from 1200 to 300 K at 14 K/ps under 0.3 GPa, at Γ, with large-core PAW datasets, a cutoff of 300 eV, a smearing of 0.15 eV, steps of 12 fs and a loose convergence of the electrons. It then relaxed the atoms and the volume at 0 K, with its usual datasets. One cell's values scatter about the glass's. The load was chosen to bring six trial glasses near their measured densities when a learned potential cooled them. So fast a quench leaves more disorder than a real glass has, and the composition may really crystallise or unmix. The DFT code calculated the cells in r²SCAN+rVV10 at Γ, without spin. A cell counts as relaxed if no force is over 0.15 eV/Å. A learned potential proposes how the ions follow a strain or a field, and directions in which it slides are pinned. That can leave one cell's modulus a fifth too high. The moduli are Voigt's averages, an upper bound. Neighbours are counted within 0.4 Å of the sum of their covalent radii but not across four-membered rings, and their means are over the atoms. The mean bond length averages each kind of bond's median. The formation energy is from the elements' crystals, in the same build and at the same cutoff but on their own k-meshes, with no correction. The electrons' responses are plain r²SCAN's. ε∞ and the Born charges are by perturbation theory, on a shifted 2×2×2 mesh. The spectrum is the DFT code's, of independent electrons on a 2×2×2 mesh, with the empty bands raised by HSE06's shift. Tauc's line is fitted where α is 100,000 to 400,000 per cm. The index is at 1550 nm, from that spectrum alone. The index leaves out the defects' absorption, below the Tauc gap or under 0.25 eV in r²SCAN. From that cut up to the foot of the range of Tauc's fit, or to 0.2 eV above the cut if that is higher, ε₂ is capped by a curve of Tauc's form, (1 − cut/E)², which is scaled to meet the spectrum there, so that ε₂ falls to zero with no step. That shape is a choice. The cut, and the share of ε₂ that the cap keeps, are the whole glass's. A nearly gapless cell's index can be a fifth from the others'. In plain r²SCAN this cell's gap is 0.26 eV at Γ, but 0.12 eV on the spectrum's mesh, so a gap at Γ overstates its band gap.", "check_against_measurements": "None of these values has been checked against measurements.", "atoms_in_the_cell": {"Sb": 18, "Te": 82}, "density_g_per_cm3": 5.727, "youngs_modulus_gpa": null, "mean_coordination": 2.34, "mean_bond_length_angstrom": 2.843, "formation_energy_ev_per_atom": 0.061, "refractive_index": 4.505, "tauc_gap_ev": 0.856, "bulk_modulus_gpa": null, "shear_modulus_gpa": null, "hse06_gap_between_levels_at_gamma_ev": 0.35, "failures": ["It gave no response to a field. Its gap in r²SCAN is under 0.25 eV, at Γ or on a 2×2×2 mesh, which is too narrow for a response to a field."], "structure_relaxed_by_dft": {"cubic_cell_side_angstrom": 15.423, "positions_angstrom": {"Sb": [[9.029, 3.424, 10.619], [6.367, 6.29, 5.532], [1.44, 10.753, 13.627], [1.934, 9.732, 8.363], [10.841, 11.698, 1.373], [2.087, 4.303, 9.207], [2.094, 7.083, 12.091], [10.184, 11.0, 11.27], [8.822, 7.265, 8.687], [8.427, 14.5, 4.434], [0.814, 14.969, 8.526], [14.566, 12.51, 10.922], [3.184, 2.01, 15.19], [11.773, 3.076, 15.0], [4.959, 14.111, 9.216], [7.431, 10.509, 3.227], [12.535, 0.953, 4.255], [6.22, 1.596, 12.161]], "Te": [[5.674, 0.721, 14.889], [12.264, 7.99, 8.751], [9.319, 10.799, 8.588], [3.547, 13.223, 14.232], [14.895, 1.924, 7.777], [8.413, 6.421, 13.646], [0.493, 7.762, 9.819], [9.601, 11.789, 4.47], [11.764, 10.285, 7.37], [3.528, 6.317, 14.956], [8.491, 8.086, 5.922], [2.41, 12.844, 5.872], [14.859, 14.691, 4.942], [11.209, 6.993, 0.404], [11.206, 3.154, 8.847], [13.822, 12.736, 14.302], [3.828, 0.204, 11.52], [3.708, 9.727, 12.157], [12.372, 14.863, 1.877], [13.954, 13.215, 8.161], [10.769, 14.977, 6.007], [15.27, 6.023, 6.724], [3.11, 1.711, 2.609], [0.825, 8.157, 5.249], [2.875, 6.152, 3.479], [9.188, 15.095, 9.612], [4.483, 5.521, 10.266], [7.059, 1.836, 5.1], [0.204, 3.947, 0.156], [9.66, 0.452, 1.722], [0.405, 15.062, 11.313], [0.095, 8.212, 13.921], [1.553, 15.091, 14.759], [1.013, 4.21, 11.99], [3.473, 3.542, 6.494], [11.27, 6.012, 5.628], [0.219, 13.945, 2.395], [6.509, 8.517, 9.907], [3.683, 10.718, 4.625], [12.854, 11.337, 3.58], [8.147, 14.217, 12.017], [6.769, 0.921, 8.939], [7.338, 5.94, 1.59], [11.93, 14.686, 13.538], [2.893, 11.151, 0.573], [4.576, 7.535, 7.379], [9.028, 9.531, 1.142], [2.114, 11.908, 10.102], [8.019, 9.335, 12.171], [5.363, 10.205, 6.796], [8.573, 4.1, 15.282], [6.507, 13.253, 6.489], [9.37, 3.656, 5.347], [4.391, 14.785, 5.528], [10.131, 1.914, 13.027], [5.145, 4.16, 2.221], [12.421, 9.248, 11.259], [14.294, 1.82, 14.361], [12.163, 14.181, 10.701], [12.654, 5.554, 13.986], [1.573, 7.411, 1.236], [1.433, 1.702, 5.646], [8.399, 13.524, 0.254], [10.518, 3.188, 2.823], [4.739, 4.081, 12.643], [6.403, 12.39, 10.904], [3.511, 1.857, 8.892], [13.144, 1.949, 10.47], [0.585, 3.032, 2.771], [13.616, 4.563, 5.096], [5.1, 7.871, 3.432], [7.789, 4.671, 8.097], [13.427, 7.364, 2.133], [12.265, 10.469, 14.556], [15.307, 11.148, 2.323], [10.066, 5.886, 11.476], [6.355, 12.842, 1.969], [13.982, 4.672, 10.755], [5.157, 8.374, 14.239], [15.215, 10.427, 6.647], [12.033, 8.48, 4.179], [6.73, 1.844, 2.342]]}}, "notes_on_the_results": {"why_null": "Values of youngs_modulus_gpa, bulk_modulus_gpa and shear_modulus_gpa that aren't known to be sound are left out."}, "run_times": ["melt and quench on a learned NEP in LAMMPS, and an anneal on PET-MAD-S 1.6, of which only 4 hot melts are used here, 6 runs (100 atoms): 757 to 1,033 s each on 4 vCPUs (AMD EPYC).", "r²SCAN+rVV10 dynamics in the DFT code, for one of a quench's four stages, 16 runs (100 atoms): 2,406 to 10,546 s each on 16 vCPUs (AMD EPYC, Intel Xeon).", "r²SCAN+rVV10 relaxation, 4 runs (100 atoms): 201 to 894 s each on 8 vCPUs (Intel Xeon).", "r²SCAN+rVV10 elastic constants in the DFT code, with the ions' moves proposed by the learned potential PET-MAD-S 1.6, 4 runs (100 atoms): 242 to 386 s each on 16 vCPUs (AMD EPYC, Intel Xeon).", "r²SCAN optical spectrum and HSE06 levels in the DFT code, 4 runs (100 atoms): 166 to 481 s each on 16 vCPUs (AMD EPYC, Intel Xeon).", "r²SCAN response to a field in the DFT code (100 atoms): 570 s on 16 vCPUs (Intel Xeon).", "r²SCAN+rVV10 force constants in the DFT code, along moves proposed by the learned potential PET-MAD-S 1.6 (100 atoms): 191 s on 16 vCPUs (AMD EPYC)."]}